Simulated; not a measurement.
{"title": "Next cycle's ligand exchange, on α-cristobalite SiO₂(101) with 4.9 single silanols per nm²: first GeCl₄ binds at O–H and loses Cl as HCl; then H₂O replaces the grafted group's Cl with OH, releasing HCl (three times); and in this step SiMe₃(NMe₂) binds at the grafted group's O–H and loses NMe₂ as HNMe₂", "sort": "next cycle's ligand exchange", "process": "Steps of this sort occur in an inhibitor's adsorption for area-selective deposition. These molecules and this surface are one of many combinations that were calculated for comparison, and need not be a working process.", "equation": "Ge–O–H* + SiMe₃(NMe₂) → Ge–O–SiMe₃* + HNMe₂", "notation": "A star marks what is bound to the surface. The atoms before a grafted atom count the surface's hydrogens that its ligands have taken, and it may be bonded to more. Me is methyl and NMe₂ is dimethylamido.", "surface": "α-cristobalite SiO₂(101) with 4.9 single silanols per nm², carrying the product of O–H* + GeCl₄ → O–GeCl₃* + HCl, and then of O–GeCl₃* + H₂O → O–GeCl₂(OH)* + HCl, and then of O–GeCl₂(OH)* + H₂O → O–GeCl(OH)₂* + HCl, and then of O–GeCl(OH)₂* + H₂O → O–Ge(OH)₃* + HCl. Its Ge atom is bonded to one O of the face's own", "molecules": ["GeCl₄, germanium tetrachloride", "H₂O, water", "SiMe₃(NMe₂), (dimethylamino)trimethylsilane (DMATMS)", "HNMe₂, dimethylamine"], "series": [{"series": "on α-cristobalite SiO₂(101) with 4.9 single silanols per nm²: first GeCl₄ binds at O–H and loses Cl as HCl; then H₂O replaces the grafted group's Cl with OH, releasing HCl (three times); and in this step a precursor of Si binds at the grafted group's O–H and loses NMe₂ as HNMe₂", "what_changes": "the rest of the precursor", "here": "SiMe₃(NMe₂)"}, {"series": "on α-cristobalite SiO₂(101) with 4.9 single silanols per nm², at a grafted M–OH: SiMe₃(NMe₂) binds at O–H and loses NMe₂ as HNMe₂", "what_changes": "the hydroxide or amide that is grafted beneath", "here": "Ge(OH)₃"}], "method": {"slab": "The slab was cut from the bulk crystal, with two sheets of tetrahedra. Its lowest layers are held at the bulk's places, and their cut bonds are capped with H. Its top was annealed with the learned potential PET-MAD-S 1.6, and r²SCAN+rVV10 then chose among several forms. The cell has r²SCAN+rVV10's own lattice constants. For this record DFT relaxed all but the 40 held atoms of the slab's 118 (GeSi₃₂H₁₈O₆₇), in a periodic cell of 12.86 by 12.86 Å at 99° (1.63 nm²) that is 27.5 Å high. Any DFT that went into making the slab beforehand, as for its lattice constants, was done in our DFT code, another plane-wave PAW code.", "dft": "Plane-wave PAW DFT in VASP 6.6.1, with a cutoff of 500 eV, the Γ point alone, Gaussian smearing of 0.01 eV and a dipole correction. Each gas is one molecule in a box, at the same cutoff. The PAW datasets are VASP's C_GW_new, Ge_d, H_GW, N_GW_new, O_GW_new and Si, whose projectors are applied in real space on slabs. Structures were converged on r²SCAN+rVV10's own forces, to 0.03 eV/Å unless a doubt says otherwise, by our optimiser, in which a learned potential only chooses the next point. Each energy is then a single point from a fresh start, with its total moment held at a whole number. Where a closed shell on a slab had orbitals that polarise easily, or a narrow gap, a start with opposed moments was tried too, and a triplet if that won, if the gap was narrow or, in r²SCAN+rVV10, if one atom had filled and empty levels close together. A molecule with a small gap was tried at other total moments. Other methods began from r²SCAN+rVV10's moments, and on a slab kept an open shell's total. The lowest state is given, and that search can miss a lower one. The values in HSE06-D3(BJ), rev-vdW-DF2 and RPBE are such single points on r²SCAN+rVV10's structures, and not those methods' own minima or saddles. RPBE has no dispersion term, so can put a state that dispersion binds, as it does a large adsorbed molecule, far too high. Short launches in RPBE start each run, seed its spins, and print the charges of r²SCAN+rVV10's orbitals, which they then hold still. Their energies and forces, of which VASP can warn, aren't used.", "search": "Paths were searched with the potential PET-MAD (PET-MAD-S 1.6, learned from r²SCAN without spin), with D3(BJ) added. From 6 choices of reacting atoms it relaxed 224 poses with the bonds half made, tried to climb from 32 of them to saddles, and drove the bonds from 20 other starts, and found 33 paths, repeats included. The choices were of these sorts: at an OH bonded to one Ge, with that group's own hydrogen; at an OH bonded to one Ge, whose proton is passed on by an OH bonded to one Si; at an OH bonded to one Ge, whose proton is passed on by an OH bonded to one Ge. A second learned potential made 173 further searches for saddles and relaxed 200 poses of the adsorbed gas. The path that is given began as the second potential's proposal. 6 of the lowest paths were then tried in DFT. The record gives one that runs downhill from the gas if there is one, and otherwise the lowest, preferring those without side reactions. Each saddle has a negative curvature in DFT, and was followed down on both sides. A lower path, or another reaction altogether, may exist. Any barrier between the gas and the path's start wasn't searched for in DFT.", "clusters": "A value “on a cluster” is the slab's in HSE06-D3(BJ), plus the named method's less HSE06-D3(BJ)'s on C5H19GeNOSi, which is cut from each structure around the reacting atoms, with H on its 3 cut bonds. A gas is its own cluster. Those runs are PySCF's, all-electron and scalar-relativistic (X2C), with density fitting and no counterpoise correction. The functionals are in x2c-TZVPPall with added diffuse functions, and the VV10 and rVV10 terms are evaluated on densities that were converged without them. CCSD(T) is on restricted Hartree–Fock orbitals in x2c-TZVPPall, with a frozen core, and without the empty natural orbitals that MP2 and HSE06 hardly fill. MP2 adds those orbitals and the step to x2c-QZVPPall with diffuse functions, without extrapolating. Whatever the cluster leaves out, such as most of a molecule's binding by dispersion, stays the hybrid's. As a test of the cut, the change from r²SCAN+rVV10 to HSE06-D3(BJ) in the barrier differs by 0.04 eV between cluster and slab, or 6% of that value. In six other cases, ωB97M-V's values on a cluster lay a mean 0.07 eV (6%) from its values on the whole slab in our DFT code, mostly binding more, and 0.19 eV (25%) for one adsorption.", "zero_point_terms": "They are harmonic, from the vibrations of 10 atoms at and around the reacting bonds, with all the others held. Each is for r²SCAN+rVV10's own states, and needn't suit a method whose value is between others. None is given for a value whose free molecule isn't wholly among those atoms. DFT's are from central differences of 0.03 Å, which soften the turning of an X–H, so that a free H₂'s or HF's reads up to about 200i cm⁻¹. "}, "known_errors": ["This sort of step missed our check against measurements. Against 4 measured apparent activation energies, of silanes with silica's OH and of water with Al–CH₃, with zero-point terms added, r²SCAN+rVV10 was off by 0.27 eV on average (31% of their mean size), and too low in 2. On the same structures the error was 0.26 eV (30%) in HSE06-D3(BJ), 0.28 eV (33%) in rev-vdW-DF2, 0.48 eV (56%) in RPBE. Of 5 differences over 0.3 eV between those cases, r²SCAN+rVV10 had the right sign in 3, and was off by 0.45 eV (55%) on average. One reference was measured in supercritical CO₂, and one is our slope through two measured rates. No barrier of a metal precursor, or on a nitride, was checked. As a rough test of energies, one molecule's ligand exchanges in r²SCAN+rVV10 released this share of a whole cycle's measured heat, which includes the film's condensation: 72% for Al₂O₃. These checks, and any counts of repeated searches, are from calculations in our DFT code, another code. On our DFT code's structures for 81 cases, VASP's barriers and energies differed from that code's by a mean 0.016 eV in r²SCAN+rVV10 (1.4% of their mean size), by 0.009 eV or less in HSE06-D3(BJ) and RPBE (under 1%), and by 0.031 eV in rev-vdW-DF2 (3%). In the 38 quickest of 64 cases that were repeated whole, r²SCAN+rVV10's values differed by a median 0.013 eV (1%). But three of those searches ended with another path or site, and had values up to fourfold, or 1.5 eV, apart.", "In 97 random steps of this kind, searched with one potential, a second search with twice the tries found a path more than 0.1 eV lower, or one with no barrier, in 16, where barriers averaged 0.9 eV. Three slower ones hadn't ended, and neither search can find a mechanism that wasn't among its routes.", "In our DFT code, a finer k-mesh moved barriers and reaction energies by under 0.01 eV on average (under 1%), and by 0.17 eV at most.", "Energies are electronic ones, extrapolated to no smearing, with no zero-point, thermal or entropy terms and no spin–orbit coupling. They hold for this slab and coverage, and the slab's size wasn't varied for this case."], "reacting_bonds": {"site_and_mechanism": "at an OH bonded to one Ge, with that group's own hydrogen", "bonds_to_form": ["H118–N133", "Si119–O117"], "bonds_to_break": ["O117–H118"], "bonds_free_to_break_or_stay": ["Si119–N133"]}, "outcome": "One saddle was found on the path.", "values": [{"quantity": "barrier", "definition": "The energy of the saddle less that of the adsorbed complex. The path itself starts 0.05 eV above the latter, and no barrier between those two was calculated.", "eV": {"r²SCAN+rVV10": 0.59, "CCSD(T) on a cluster": 0.6, "HSE06-D3(BJ)": 0.66, "rev-vdW-DF2": 0.54, "RPBE": 0.7, "ωB97M-V on a cluster": 0.62}}, {"quantity": "saddle's energy from the gas", "definition": "The energy of the saddle less that of the reactants apart. It's negative where the saddle lies below the gas's level.", "eV": {"r²SCAN+rVV10": -0.4, "CCSD(T) on a cluster": -0.4, "HSE06-D3(BJ)": -0.32, "rev-vdW-DF2": -0.41, "RPBE": 0.69, "ωB97M-V on a cluster": -0.38}, "agreement": "The slab's 3 methods with dispersion agree on the sign, and span 0.09 eV, or 22% of r²SCAN+rVV10's value. RPBE, without dispersion, has the opposite sign to r²SCAN+rVV10."}, {"quantity": "reverse barrier", "definition": "The energy of the saddle less that of the path's end.", "eV": {"r²SCAN+rVV10": 0.97, "CCSD(T) on a cluster": 0.98, "HSE06-D3(BJ)": 1.03, "rev-vdW-DF2": 0.85, "RPBE": 1.04, "ωB97M-V on a cluster": 0.99}}, {"quantity": "adsorption energy", "definition": "The energy of the adsorbed complex less that of the reactants apart. It's negative where the gas binds, before it reacts. Only places near the reacting sites were searched.", "eV": {"r²SCAN+rVV10": -0.98, "CCSD(T) on a cluster": -1.0, "HSE06-D3(BJ)": -0.99, "rev-vdW-DF2": -0.95, "RPBE": 0.0, "ωB97M-V on a cluster": -0.99}, "agreement": "The slab's 3 methods with dispersion agree on the sign, and span 0.04 eV, or 4% of r²SCAN+rVV10's value."}, {"quantity": "reaction energy", "definition": "The energy of the products apart less that of the reactants apart. It's negative where the step releases energy. The surface after was relaxed from this path's end, and may not be in its lowest form.", "eV": {"r²SCAN+rVV10": -1.03, "CCSD(T) on a cluster": -1.06, "HSE06-D3(BJ)": -1.02, "rev-vdW-DF2": -0.94, "RPBE": -0.5, "ωB97M-V on a cluster": -1.04}, "agreement": "The slab's 3 methods with dispersion agree on the sign, and span 0.09 eV, or 9% of r²SCAN+rVV10's value. RPBE, without dispersion, has the same sign as r²SCAN+rVV10."}, {"quantity": "reaction energy before anything leaves", "definition": "The energy of the path's end less that of the reactants apart.", "eV": {"r²SCAN+rVV10": -1.37, "CCSD(T) on a cluster": -1.37, "HSE06-D3(BJ)": -1.35, "rev-vdW-DF2": -1.26, "RPBE": -0.35, "ωB97M-V on a cluster": -1.36}, "agreement": "The slab's 3 methods with dispersion agree on the sign, and span 0.11 eV, or 8% of r²SCAN+rVV10's value. RPBE, without dispersion, has the same sign as r²SCAN+rVV10."}, {"quantity": "desorption energy of what leaves", "definition": "The energy of the products apart less that of the path's end. It includes the surface's relaxation afterwards, and no barrier to it was searched for.", "eV": {"r²SCAN+rVV10": 0.34, "CCSD(T) on a cluster": 0.32, "HSE06-D3(BJ)": 0.33, "rev-vdW-DF2": 0.32, "RPBE": -0.15, "ωB97M-V on a cluster": 0.32}, "agreement": "The slab's 3 methods with dispersion agree on the sign, and span 0.02 eV, or 6% of r²SCAN+rVV10's value. RPBE, without dispersion, has the opposite sign to r²SCAN+rVV10."}], "notes": ["Where two minima follow each other on the path, the saddle between them wasn't located. They can differ in conformation or in bonding.", "A separate search over sites and conformers found no product of this equation alone that lies more than 0.05 eV below this path's.", "No rate is given, since the barrier or the vibrations that were calculated don't support one.", "HSE06-D3(BJ)'s exact exchange is on VASP's coarser grid (PRECFOCK = Fast). "], "states": {"about": "All of these are r²SCAN+rVV10's, unless a key names another method. An atom's number is its place in the cell, and a bonded neighbour is any atom within about 1.3 times the sum of the covalent radii, which at a saddle can be a mere contact. Energies count from the surface before the step, with any arriving gas far away. An imaginary wavenumber is from DFT's curvature along a direction that the optimiser's model gave, so its size is roughly a lower limit. Stiff vibrations are the harmonic ones above 1300 cm⁻¹, of the atoms around the reacting bonds alone. A slab's gap and edges are those of the whole thin slab at its k-points, surface states and underside included, so they aren't the material's own. Where a molecule has no bound empty level, its LUMO is a state of its box. The dipole is the whole cell's, and is positive where its positive end is on top. Bader's charges are from VASP's smooth valence density, in basins that critic2 found, and in tests lay up to 0.23 e from those of our DFT code (about 6% of Si's, and 10% of H's). ", "in_order": [{"state": "the surface before the step", "is": "a minimum", "lengths_Å": {"O117–H118": 0.99}, "stiff_vibrations_per_cm": [3372], "bonded_neighbours_Å": {"O117": "H118 0.99, Ge112 1.76", "H118": "O117 0.99"}, "bader_charges_e": {"O117": -1.3, "H118": 0.69}, "gap_eV": {"r²SCAN+rVV10": 6.47, "HSE06-D3(BJ)": 7.57}, "band_edges_from_the_vacuum_eV": {"r²SCAN+rVV10": {"highest_filled": -8.07, "lowest_empty": -1.61}, "HSE06-D3(BJ)": {"highest_filled": -9.0, "lowest_empty": -1.44}}, "dipole_e_Å": 0.05}, {"state": "the arriving gas", "is": "a molecule of SiC₅H₁₅N", "lengths_Å": {"Si119–N133": 1.73}, "bonded_neighbours_Å": {"Si119": "N133 1.73, C120 1.87, C124 1.87, C128 1.88", "N133": "C132 1.45, C134 1.45, Si119 1.73"}, "bader_charges_e": {"Si119": 2.87, "N133": -1.52}, "homo_lumo_gap_eV": {"r²SCAN+rVV10": 4.74, "HSE06-D3(BJ)": 5.12}}, {"state": "the adsorbed complex", "is": "a minimum off the path, the lowest that was found with the gas whole, which may lie at another site", "energy_eV": -0.98, "lengths_Å": {"Si119–N133": 1.78, "N133–H102": 1.54, "Si119–H102": 2.69}, "stiff_vibrations_per_cm": [3348], "bonded_neighbours_Å": {"H102": "O105 1.06", "Si119": "N133 1.78, C124 1.86, C128 1.86, C120 1.87", "N133": "C134 1.47, C132 1.47, Si119 1.78"}, "bader_charges_e": {"H102": 0.64, "Si119": 2.84, "N133": -1.48, "sum over the atoms from the gas": 0.13}, "gap_eV": {"r²SCAN+rVV10": 4.76, "HSE06-D3(BJ)": 5.57}, "dipole_e_Å": 0.48}, {"state": "the path's start", "is": "a minimum", "energy_eV": -0.93, "lengths_Å": {"H118–N133": 1.56, "Si119–O117": 3.4, "O117–H118": 1.04, "Si119–N133": 1.78}}, {"state": "the saddle", "is": "a saddle", "energy_eV": -0.4, "lengths_Å": {"H118–N133": 1.03, "Si119–O117": 2.19, "O117–H118": 1.85, "Si119–N133": 1.93}, "angles_deg": {"O117–H118–N133": 113, "Si119–N133–H118": 98, "H118–O117–Si119": 69, "N133–Si119–O117": 73}, "stiff_vibrations_per_cm": [1453, 3286], "bonded_neighbours_Å": {"O117": "Ge112 1.68, Si119 2.19", "H118": "N133 1.03", "Si119": "C120 1.87, C128 1.87, C124 1.90, N133 1.93, O117 2.19", "N133": "H118 1.03, C132 1.48, C134 1.48, Si119 1.93"}, "bader_charges_e": {"O117": -1.3, "H118": 0.51, "Si119": 2.83, "N133": -1.38}, "gap_eV": {"r²SCAN+rVV10": 4.96, "HSE06-D3(BJ)": 5.78}, "dipole_e_Å": 0.24}, {"state": "intermediate 1", "is": "a minimum", "energy_eV": -0.44, "lengths_Å": {"H118–N133": 1.02, "Si119–O117": 1.89, "O117–H118": 2.13, "Si119–N133": 2.03}}, {"state": "the path's end", "is": "a minimum", "energy_eV": -1.37, "lengths_Å": {"H118–N133": 1.01, "Si119–O117": 1.68, "O117–H118": 3.6, "Si119–N133": 3.94}, "stiff_vibrations_per_cm": [1461, 3478], "bonded_neighbours_Å": {"O117": "Si119 1.68, Ge112 1.72", "H118": "N133 1.01", "Si119": "O117 1.68, C124 1.85, C128 1.86, C120 1.86", "N133": "H118 1.01, C134 1.45, C132 1.45"}, "bader_charges_e": {"O117": -1.42, "H118": 0.41, "Si119": 2.88, "N133": -1.15}, "gap_eV": {"r²SCAN+rVV10": 3.46, "HSE06-D3(BJ)": 4.47}, "dipole_e_Å": -0.1}, {"state": "the surface after the step", "is": "a minimum", "lengths_Å": {"Si119–O117": 1.68}, "bonded_neighbours_Å": {"O117": "Si119 1.68, Ge112 1.72", "Si119": "O117 1.68, C120 1.86, C124 1.86, C128 1.86"}, "bader_charges_e": {"O117": -1.42, "Si119": 2.89}, "gap_eV": {"r²SCAN+rVV10": 5.56, "HSE06-D3(BJ)": 6.47}, "band_edges_from_the_vacuum_eV": {"r²SCAN+rVV10": {"highest_filled": -7.35, "lowest_empty": -1.79}, "HSE06-D3(BJ)": {"highest_filled": -8.02, "lowest_empty": -1.55}}, "dipole_e_Å": -0.09}, {"state": "the leaving gas", "is": "a molecule of C₂H₇N", "lengths_Å": {"H118–N133": 1.01}, "stiff_vibrations_per_cm": [1473, 3494], "bonded_neighbours_Å": {"H118": "N133 1.01", "N133": "H118 1.01, C134 1.45, C132 1.45"}, "bader_charges_e": {"H118": 0.4, "N133": -1.14}, "homo_lumo_gap_eV": {"r²SCAN+rVV10": 5.13, "HSE06-D3(BJ)": 5.61}}]}, "structures": {"about": "Positions in Å of the reacting groups and the atoms that hold them, with the vacuum along +z. The slab is periodic in its plane, so two bonded atoms may be printed a cell apart. The minima and saddles are r²SCAN+rVV10's.", "the path's start": "Ge112 1.94 11.20 15.40; O117 1.06 10.90 16.83; H118 0.02 10.83 16.80; Si119 -1.70 8.94 17.19; C120 -0.65 8.40 18.64; H121 0.35 8.84 18.57; H122 -1.08 8.67 19.60; H123 -0.54 7.31 18.62; C124 -3.49 8.50 17.47; H125 -3.61 7.41 17.55; H126 -4.12 8.83 16.65; H127 -3.87 8.93 18.40; C128 -1.04 8.20 15.62; H129 0.02 8.45 15.49; H130 -1.57 8.53 14.73; H131 -1.11 7.11 15.66; C132 -2.19 11.33 15.92; N133 -1.52 10.70 17.05; C134 -1.73 11.48 18.28; H135 -1.98 10.79 15.00; H136 -1.84 12.36 15.80; H137 -3.28 11.37 16.05; H138 -1.19 11.02 19.11; H139 -2.79 11.55 18.54; H140 -1.34 12.49 18.14", "the saddle": "Ge112 1.76 11.29 15.37; O117 0.56 11.11 16.53; H118 -1.09 11.86 16.16; Si119 -1.05 9.71 17.02; C120 -0.05 9.52 18.59; H121 0.96 9.20 18.33; H122 0.07 10.48 19.11; H123 -0.50 8.81 19.28; C124 -2.69 8.86 17.51; H125 -2.43 7.84 17.83; H126 -3.40 8.77 16.69; H127 -3.20 9.33 18.36; C128 -0.60 8.78 15.47; H129 0.47 8.56 15.43; H130 -0.84 9.36 14.57; H131 -1.15 7.84 15.40; C132 -3.11 11.42 15.89; N133 -1.86 11.43 16.69; C134 -2.02 12.23 17.92; H135 -2.97 10.79 15.01; H136 -3.34 12.44 15.57; H137 -3.93 11.03 16.49; H138 -1.04 12.38 18.37; H139 -2.67 11.70 18.62; H140 -2.46 13.20 17.68", "the path's end": "Ge112 1.90 11.12 15.32; O117 0.79 10.76 16.58; H118 -2.21 11.83 14.89; Si119 0.06 9.29 16.98; C120 1.38 8.17 17.65; H121 2.14 7.93 16.90; H122 1.89 8.62 18.51; H123 0.94 7.22 17.98; C124 -1.23 9.69 18.24; H125 -1.65 8.77 18.67; H126 -2.04 10.25 17.77; H127 -0.82 10.28 19.06; C128 -0.70 8.56 15.44; H129 0.03 8.41 14.64; H130 -1.50 9.21 15.07; H131 -1.14 7.58 15.66; C132 -4.14 12.00 15.48; N133 -2.73 11.79 15.75; C134 -2.21 12.78 16.68; H135 -4.49 11.30 14.71; H136 -4.38 13.02 15.14; H137 -4.72 11.81 16.38; H138 -1.13 12.65 16.80; H139 -2.67 12.64 17.66; H140 -2.42 13.82 16.37"}, "run_times": ["search for the lowest product with the learned potential PET-MAD and D3(BJ), 5 runs (117 to 140 atoms): 473 to 741 s each on 16 vCPUs (AMD EPYC, Intel Xeon).", "first guesses at the step's saddles with the learned potential PET-MAD and D3(BJ), 5 runs (117 to 140 atoms): 321 to 588 s each on 16 vCPUs (AMD EPYC, Intel Xeon).", "relaxations with a learned potential, and not DFT, 6 runs (115 to 140 atoms): 29 to 59 s each on one shared H100.", "checks of the proposed structures with the learned potential PET-MAD and D3(BJ), 6 runs (117 to 140 atoms): 31 to 448 s each on 8 vCPUs (AMD EPYC, Intel Xeon).", "search for the step's paths with the learned potential PET-MAD and D3(BJ) (140 atoms): 5,687 s on 16 vCPUs (AMD EPYC).", "searches for saddles and their ends with a learned potential, and not DFT, 3 runs (140 atoms): 42 to 470 s each on one shared H100.", "single points of a molecule or a capped cluster in HSE06-D3(BJ), ωB97M-V, r²SCAN+rVV10, in a triple-zeta basis, in PySCF, 7 runs (6 to 28 atoms): 20 to 239 s each on 8 vCPUs (AMD EPYC).", "CCSD(T) of a molecule or a capped cluster in a triple-zeta basis, with MP2 in a quadruple-zeta one, in PySCF, 2 runs (6 to 10 atoms): 16 to 24 s each on 8 vCPUs (AMD EPYC).", "CCSD(T) of a molecule or a capped cluster in a triple-zeta basis, with MP2 in a quadruple-zeta one, in PySCF, 5 runs (18 to 28 atoms): 226 to 2,647 s each on 16 vCPUs (AMD EPYC)."]}